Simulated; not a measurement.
{"formula": "Fe12SiB5", "space_group": "Immm", "property": "magnetocrystalline anisotropy and orbital moments", "method": {"name": "r²SCAN with spin–orbit coupling, in the projected form, by second variation, summed by tetrahedra, without the spins' canting", "program": "dft", "known_error": "On 20 ferromagnetic metals in our tests, given their measured structures and orders, it had the measured easy direction for 16 and the anisotropy constant within a factor of two for 10, but another order can reverse its sign. r²SCAN has no unique form for spins that can tilt. On 60 random magnets with small cells, in the DFT code but with smearing, older PAW data and coarser k-meshes, the spin–orbit part in its multicollinear form, which we trust less, differed from the projected form's by a median of 21%, and had the other sign for 6."}, "notes": ["The anisotropy field is 2K/M, the magnetic hardness is √(K/μ₀M²), and the bound on the energy product is for a coercivity as large as that field.", "The anisotropy is for 0 K, and includes the dipolar energy. We haven't tested the orbital moments against measurements.", "An element's sites are numbered as they come in the structure.", "The remaining notes are on the crystal's structure and ground state.", "r²SCAN puts the magnetic metals Cr, Fe and Co too low in energy beside many of their compounds, so one that has been made can seem unstable, most of all where that element is among its competing phases.", "r²SCAN can give a metal moments that are too large, or that the real one lacks, and can choose the wrong order."], "structure": {"cell": {"a": 6.544, "b": 6.84, "c": 7.772}, "sites": [["Fe", "8l", 0, 0.2047, 0.2579], ["Fe", "8m", 0.3009, 0, 0.1748], ["Fe", "8n", 0.2245, 0.316, 0], ["Si", "2a", 0, 0, 0], ["B", "2c", 0.5, 0.5, 0], ["B", "4h", 0, 0.362, 0.5], ["B", "4j", 0.5, 0, 0.3832]], "relaxed_in": "r²SCAN", "starting_structure": "a calculated one from the Alexandria database"}, "values": {"anisotropy_constant_MJ_per_m3": 0.29, "anisotropy_energy_meV_per_magnetic_atom": 0.026, "easy_axis": "c", "hard_axis": "a", "direction_is_clear_of_the_k_point_error": true, "anisotropy_field_T": 0.4, "magnetic_hardness_parameter": 0.33, "bound_on_the_energy_product_kJ_per_m3": 449, "spin_magnetisation_T": 1.82, "orbital_moments_μB": {"spins along c": {"Fe1": 0.052, "Fe2": 0.059, "Fe3": 0.05, "Si": -0.001, "B1": -0.003, "B2": -0.001, "B3": -0.002}, "spins along b": {"Fe1": 0.057, "Fe2": 0.05, "Fe3": 0.054, "Si": -0.002, "B1": -0.004, "B2": -0.003, "B3": -0.002}}}, "ground_state": {"method": "r²SCAN", "program": "dft", "energy_above_hull_meV_per_atom": 102, "magnetic_order": "ferromagnetic"}, "notes_on_the_results": {"notes": ["Spin–orbit coupling is added to the collinear state by second variation. In r²SCAN the spin moments within atomic spheres are Fe1 2.63, Fe2 2.16, Fe3 2.31, Si −0.10, B1 −0.22, B2 −0.15, B3 −0.12 μB.", "The easiest direction is c. Spins along b cost 0.0260 meV per magnetic atom more, and along a, the hardest, 0.1185. The barrier between the first two is K = 0.287 MJ/m³, to within about 0.017 from the k-points and how they are summed.", "In meV per magnetic atom, the energy along b less that along c is made of +0.0382 from spin–orbit coupling in second variation with smearing, −0.0029 from removing the smearing and −0.0093 from the dipolar fields between the atoms (without a sample's shape). Half the change in each element's spin–orbit energy is Fe +0.0378, Si −0.0002, B +0.0002. That splits what two elements cause together equally between them, and would add up to the first part if second order were exact.", "Orbital moments are means over a site's atoms, projected on orthogonalised (Löwdin) atomic orbitals, in second variation, and positive where parallel to the atom's spin.", "The dipolar part is summed over the spin density of the run without spin–orbit coupling. It leaves out each atom's field on itself, taking an atom to be all the points that lie nearest to it. With touching spheres as the atoms, it would be −0.0092 meV per magnetic atom, in place of −0.0093.", "In its projected form, r²SCAN sees the spin density only along the direction that is being tested, so a tilt of the spins away from that direction has no exchange field. Symmetry lets the spins cant when they lie along some of these directions. The projected form leaves out the energy of that canting, which can exceed the whole anisotropy, and reverse its sign.", "The finest k-mesh has 1,728 points. The directions' energies are summed on it by tetrahedra, which have no smearing but converge more slowly with the k-mesh. The density, the spin and orbital moments and the elements' shares have a Gaussian smearing of 0.1 eV. The PAW data and the cutoff, of 561 eV, are the defaults of the DFT code."]}, "run_times": {"this_property": ["r²SCAN single point (18 atoms, 6×6×6 k-mesh, spin-polarised): 62 s on 8 vCPUs (Intel Xeon).", "NumPy and SciPy, dipolar sum over the spin density: 17 s on 8 vCPUs (Intel Xeon).", "r²SCAN single point with force-theorem magnetic anisotropy, continued from the converged state (18 atoms, 6×6×6 k-mesh, 12×12×12 k-mesh for the non-self-consistent bands, spin-polarised): 10 min on 8 vCPUs (Intel Xeon).", "Together these used 92 vCPU-minutes."]}}